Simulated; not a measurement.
{"formula": "La6Bi2TeSe3", "space_group": "C2/m", "property": "plasma frequency and Fermi velocity", "method": {"name": "r²SCAN+rVV10", "program": "The DFT code and BoltzTraP2 26.3.1", "known_error": "In our tests on 28 metals, its plasma frequencies missed the measured ones by 13% in the median and were mostly too high, most of all in the magnets Fe and FeSn, at 1.7 and 2.6 times the measured."}, "notes": ["BoltzTraP2 interpolated the bands from 3692 irreducible k-points. The sums over the Fermi surface are at 300 K, without spin–orbit coupling. The plasma frequency is Drude's, unscreened. All electrons are taken to have one mean free path λ, which isn't calculated. Correlations that make electrons heavier are left out."], "values": {"plasma_frequency_eV": 2.75, "rms_fermi_velocity_1e5_m_per_s": 4.54, "resistivity_times_mean_free_path_1e-16_ohm_m2": 30.9, "lowest_plasma_frequency_eV": 2.68, "highest_plasma_frequency_eV": 2.82, "resistivity_times_mean_free_path_along_best_axis_1e-16_ohm_m2": 30.1, "resistivity_times_mean_free_path_along_worst_axis_1e-16_ohm_m2": 31.9}, "structure": {"cell": {"a": 19.511, "b": 4.471, "c": 8.956, "beta": 103.45}, "sites": [["La", "4i", 0.1626, 0, 0.594], ["La", "4i", 0.1714, 0, 0.073], ["La", "4i", 0.4952, 0, 0.2633], ["Bi", "4i", 0.3342, 0, 0.668], ["Te", "2a", 0, 0, 0], ["Se", "2c", 0, 0, 0.5], ["Se", "4i", 0.333, 0, 0.1656]], "relaxed_in": "r²SCAN+rVV10", "starting_structure": "a calculated one from the Alexandria database"}, "ground_state": {"method": "r²SCAN+rVV10", "program": "dft", "energy_above_hull_meV_per_atom": 26, "magnetic_order": "none"}, "notes_on_the_results": {"notes": ["The plasma frequency is 2.82 eV at 18° from the normal to the ab plane, 2.76 along b and 2.68 at 18° from a, with a root mean square of 2.75. On their own k-mesh, these sums have 0.45 states per eV and atom at the Fermi level.", "The resistivity times λ is 30.1 × 10⁻¹⁶ Ω m² at 20° from the normal to the ab plane, 30.8 along b and 31.9 at 20° from a, with a harmonic mean of 30.9."]}, "run_times": {"this_property": ["r²SCAN+rVV10 single point with band energies, 11 runs (12 atoms, 135 k-points): from 21 s (bands at 69 k-points) to 95 s (bands at 1,231 k-points) on 16 vCPUs, summing to 10 min.", "BoltzTraP2, band interpolation and Boltzmann transport, 4 runs (12 atoms): from 2 s (5 bands, 69 irreducible k-points) to 7 s (6 bands, 1,171 irreducible k-points) on 4 vCPUs (AMD EPYC), summing to 15 s.", "BoltzTraP2, band interpolation and Boltzmann transport (12 atoms, 6 bands, 3,692 irreducible k-points): 92 s on 32 vCPUs (AMD EPYC).", "Together these used 3.5 vCPU-hours."]}}